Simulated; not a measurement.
{"formula": "Ge2TeS2", "space_group": "Cc", "property": "Bader charges", "method": {"name": "r²SCAN+rVV10, with Bader's analysis of the density", "program": "our DFT code", "known_error": "In our tests on over 100 crystals, our DFT code's and VASP's mean charges of an element differed by 0.01 e in the median, and by about 0.3 e at most, in perchlorates, where our DFT code's match a calculation with all the electrons."}, "notes": ["A Bader charge is not an oxidation state: in a salt it's usually smaller, and in an alloy it also counts how the atoms share the space.", "Our own script averages the atoms' charges, and gives any maximum of the density on a bond between two like atoms of a non-metal or metalloid to those atoms.", "The values leave out spin–orbit coupling.", "The remaining notes are on the crystal's structure and ground state.", "The gap in r²SCAN+rVV10 is typically 20 to 30% too narrow, by our tests."], "structure": {"cell": {"a": 9.668, "b": 14.206, "c": 6.706, "beta": 135.03}, "sites": [["Ge", "4a", 0, 0.0596, 0], ["Ge", "4a", 0.229, 0.2313, 0.1463], ["Te", "4a", 0.3291, 0.4151, -0.0218], ["S", "4a", 0.3203, 0.0742, 0.2941], ["S", "4a", 0.4578, 0.2965, 0.6099]], "relaxed_in": "r²SCAN+rVV10", "starting_structure": "a calculated one from the Alexandria database"}, "values": {"mean_charges_e": {"Ge": 0.84, "Te": -0.16, "S": -0.76}, "mean_basin_volumes_Å3": {"Ge": 19.6, "Te": 44.1, "S": 32.4}}, "ground_state": {"method": "r²SCAN+rVV10", "program": "our DFT code", "energy_above_hull_meV_per_atom": 159, "magnetic_order": "none"}, "notes_on_the_results": {"notes": ["The basins leave out 9% of the cell, where the density is under 0.001 electrons per bohr³."]}, "run_times": {"this_property": ["Our DFT code, r²SCAN+rVV10 single point with Bader charges (10 atoms, 128 k-points): 16 s on 16 vCPUs (AMD EPYC)."]}}